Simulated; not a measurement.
{"step": "Al(CH3)3F* + TiF3* → Al(CH3)2F* + Ti(CH3)F3*", "face": "γ-TiAl(110)", "about": "Part of a network of reactions for the thermal atomic layer deposition of TiAl on itself. The slab was cut from the crystal at rev-vdW-DF2's lattice (a = 2.808, c = 4.064 Å), and is 8.4 Å thick, with its lowest 57% of atoms held and Al outermost. Its indices are those of the usual four-atom cell, whose a is √2 times that one. In rev-vdW-DF2 it had the lowest surface energy, by only 1 to 3%, of 8 endings of 5 low-index faces that aren't polar, each in its smallest cell, at chemical potentials midway between those of the film's equilibria with its two neighbouring solids. In rev-vdW-DF2's tests of this slab with Cl, CO and an adatom, a finer k-mesh than the energies' moved an energy of adsorption by up to 0.02 eV (1.3%), a wider cell (where the site was the same) by 0.02 eV (1.4%), and more held layers by 0.09 eV (6.0%), where the percentages are of those energies' mean size. The film is taken to be this form of the crystal, though it may grow in another, or be amorphous. The clean slab has no moment in rev-vdW-DF2, but r²SCAN+rVV10 has a magnetic state that is 5 meV an atom lower, which isn't used.", "method": "Plane-wave PAW DFT in our DFT code. rev-vdW-DF2 made the structures and vibrations, from starts that learned potentials proposed, and r²SCAN+rVV10, optB88-vdW and RPBE are single points on those structures. optB88-vdW is close kin to rev-vdW-DF2, so their agreement shows little, and RPBE has no dispersion, so it binds large fragments too weakly. A star marks what is adsorbed. Each fragment is alone in its cell on a clean face, where a film that grows is crowded and rough. Energies are electronic, with no zero-point energy unless they say so. The slab is Al48Ti36, with its lowest 48 atoms held, in a cell of 1.37 nm² by 27.5 Å, with a dipole correction. Its k-mesh is 2×2 shifted for structures and 3×3 for energies, which are extrapolated from a Gaussian smearing of 0.2 eV. Each energy had a search for lower electronic states. rev-vdW-DF2's also tested for a magnet, and the other methods have spin only where it found one. Wavenumbers are with the slab held still, so by the reduced mass the stretch of a bond to one of its atoms is too low, by up to about half where that atom is much the lighter. Reactants and products are each at their lowest found, and apart, from runs that aren't among those timed here. Atoms count as bonded within 1.22 times the sum of their covalent radii plus 0.1 Å, and hollows of different stacking aren't told apart.", "search": "The learned potential PET-MAD began 18 scans and 40 guesses with the bonds half made, and refined the lowest, which it also tried at 24 other places. Another learned potential climbed from 32 copies of the lowest tops. DFT tried 2 of the lowest paths, and a lower one may exist. Moves between sites and conformers are taken to be faster than the step. One calculator jumped between all these structures, which is the likely cause of any warning on its trajectory's energy.", "known_errors": ["Against 15 barriers of small molecules on Ru, Rh, Ir and NiAl, derived from measurements (three are those of functionals that match molecular beams, one of them RPBE), the mean absolute error was 0.41 eV (46% of the mean size) in rev-vdW-DF2, 0.50 (55%) in r²SCAN+rVV10, 0.35 (39%) in optB88-vdW and 0.16 (18%) in RPBE. On average rev-vdW-DF2 put the 7 from the gas 0.56 eV (77%) too low, the 5 splittings on the surface 0.29 eV (31%) too low and the 3 recombinations 0.28 eV (22%) too high. In rev-vdW-DF2, 29 differences between them of over 0.2 eV (0.87 on average) were 58% off, and 86% had the right sign. So rev-vdW-DF2 missed our pass mark (0.2 eV and 25%, with differences under 50% off and 85% right in sign). RPBE met it. Trends between faces are barely tested. No measured case had a halogen, a precursor or a large ligand, or was on Mo or a silicide.", "In all 26 whole reactions that were checked against tabulated enthalpies (of metal halides, carbonyls and RuO₄), all four methods put the way from the gaseous precursor to the film too far uphill, by a mean 1.6 to 1.9 eV a molecule (47% to 57% of the mean size). Their spread doesn't show this error, and how it's shared among the steps is unknown.", "A random 162 steps were searched again on PET-MAD alone, about three times as hard and from another seed. In rev-vdW-DF2 its top was over 0.1 eV lower (about 14% of a typical barrier) in 24, and that much higher in 11. Only 10 of the lower ones were converged saddles that lead to the products, and those were at most 0.5 eV lower.", "As a test of the program alone, VASP made r²SCAN+rVV10 single points on the same structures for 1099 steps of smaller fragments without spin. Its barriers differed from our DFT code's by a mean 0.004 eV (0.6% of their mean size), and by at most 0.03."], "outcome": "The top is a saddle that was converged on DFT's forces, with a negative curvature along its mode. DFT relaxations from its two sides gave the structures before and after it. Those could stop at 0.05 eV/Å, so either may be a shelf and no true minimum.", "top_above_the_reactants_eV": {"rev-vdW-DF2": 0.58, "r²SCAN+rVV10": 0.46, "optB88-vdW": 0.58, "RPBE": 0.85, "range": "0.39 eV, 63% of their mean size (0.12 eV without RPBE)"}, "reaction_energy_eV": {"rev-vdW-DF2": -1.04, "r²SCAN+rVV10": -1.29, "optB88-vdW": -0.91, "RPBE": -0.67, "range": "0.62 eV, 63% of their mean size (0.38 eV without RPBE)", "signs": "agree"}, "rates": {"about": "By transition-state theory, at kT/h over the highest in free energy of the top and the two sides, with no tunnelling, diffusion or count of equivalent paths. Where two fragments meet, a constant is per site, and is to be multiplied by both coverages. The adsorbate's atoms vibrate harmonically on a rigid slab, with imaginary modes and those under 50 cm⁻¹ raised to that, which understates the entropy of what is loosely bound.", "°C": [200, 300, 400], "forward": {"rev-vdW-DF2_zero_point_change_to_the_top_eV": 0.0, "rev-vdW-DF2_prefactor_over_the_top_at_300_°C_per_s": "6.0e+12", "log10_rate_constant_per_s": {"rev-vdW-DF2": [6.6, 7.7, 8.4], "r²SCAN+rVV10": [7.8, 8.7, 9.3], "optB88-vdW": [6.6, 7.7, 8.5], "RPBE": [3.7, 5.3, 6.4], "range": [4.1, 3.4, 2.9], "range_without_RPBE": [1.2, 1.0, 0.9]}}, "backward": {"rev-vdW-DF2_zero_point_change_to_the_top_eV": -0.02, "rev-vdW-DF2_prefactor_over_the_top_at_300_°C_per_s": "4.2e+14", "log10_rate_constant_per_s": {"rev-vdW-DF2": [-2.5, 0.6, 2.7], "r²SCAN+rVV10": [-3.9, -0.6, 1.7], "optB88-vdW": [-1.0, 1.8, 3.7], "RPBE": [-1.5, 1.4, 3.4], "range": [2.9, 2.4, 2.0], "range_without_RPBE": [2.9, 2.4, 2.0]}}}, "in_rev-vdW-DF2": {"apart": {"Al(CH3)3F*": "F to 1 Al", "TiF3*": "Ti to 4 Al and 1 Ti; F to 1 Al (×3)", "Al(CH3)2F*": "Al to 4 Al and 1 Ti; C to 1 Al; F to 1 Al", "Ti(CH3)F3*": "Ti to 4 Al and 1 Ti; C to 1 Al; F to 1 Al (×3)"}, "along_the_path": {"before": {"eV_against_the_top_on_the_structures_mesh": -1.07, "parting_Al1–C10_Å": 1.98, "forming_C10–Ti15_Å": 3.55, "bonded": "F to 1 Al (×4); Ti to 4 Al and 1 Ti"}, "top": {"eV_against_the_top_on_the_structures_mesh": 0.0, "parting_Al1–C10_Å": 3.0, "forming_C10–Ti15_Å": 2.17, "bonded": "F to 1 Al (×4); Ti to 4 Al and 1 Ti"}, "after": {"eV_against_the_top_on_the_structures_mesh": -0.81, "parting_Al1–C10_Å": 4.17, "forming_C10–Ti15_Å": 2.09, "bonded": "Al to 3 Al and 1 Ti; C to 1 Al; F to 1 Al (×4); Ti to 4 Al and 1 Ti"}}, "at_the_top": {"bonds_to_the_slab_Å": {"F14–Al(s)": [2.02], "Ti15–Al(s)": [2.89, 2.92, 2.92, 3.06], "Ti15–Ti(s)": [2.94], "F16–Al(s)": [1.83], "F17–Al(s)": [1.88], "F18–Al(s)": [1.85]}, "own_bonds_Å": {"Al1–C2": 1.94, "Al1–C6": 1.94, "Al1–F14": 1.79, "C10–Ti15": 2.17, "F14–Ti15": 2.26, "Ti15–F16": 2.05, "Ti15–F17": 1.97, "Ti15–F18": 2.02}, "bader_charge_e": -1.49, "bader_charges_e": {"Al1": 2.27, "C2": -0.76, "C6": -0.77, "C10": -0.37, "F14": -0.97, "Ti15": 1.66, "F16": -0.87, "F17": -0.84, "F18": -0.86}, "work_function_eV": {"clean": 4.29, "with_it": 4.12}, "d_band_centre_of_the_bonded_atoms_when_clean_eV": 1.13, "largest_move_of_a_slab_atom_Å": 0.16, "wavenumbers_cm-1": "109i 12 41 57 70 81 85 112 118 120 124 132 146 150 165 170 191 197 221 269 310 331 342 397 418 429 454 487 492 589 597 606 619 679 724 729 1071 1186 1192 1378 1386 1391 1398 1400 1409 2868 2930 2936 2965 3002 3005 3006 3022 3022", "structure_Å": "Al1 0.00 0.00 3.22; C2 -1.71 -0.20 4.11; H3 -2.42 0.57 3.75; H4 -2.16 -1.18 3.89; H5 -1.63 -0.09 5.20; C6 1.46 1.27 3.40; H7 1.16 2.28 3.08; H8 1.78 1.33 4.45; H9 2.33 0.96 2.79; C10 1.63 -2.45 3.83; H11 0.63 -2.74 4.19; H12 2.39 -3.06 4.35; H13 1.87 -1.40 4.10; F14 0.17 -1.27 1.97; Ti15 1.81 -2.79 1.69; F16 3.28 -1.38 1.90; F17 3.25 -4.12 1.93; F18 0.23 -4.03 1.94; Al(s) -0.26 -1.32 0.00; Ti(s) 1.78 -2.73 -1.25; Al(s) 3.80 -4.18 0.13; Al(s) -0.27 -4.15 0.16; Al(s) 3.80 -1.31 0.15"}}, "doubts": ["Some of these results are doubtful; see the notes after them."], "notes_on_the_results": {"doubts": ["TiF3* has a moment, but r²SCAN+rVV10 would make the whole slab a magnet. So that method ran without spin, and its energy includes rev-vdW-DF2's change with spin, of -0.01 eV.", "TiF3* has a moment in RPBE that differs from rev-vdW-DF2's by over 2 μB, so that energy may include the slab's own magnetism.", "The minimum just before the top, with the reactants side by side, lies 0.48 eV below them apart, so the barrier from there is that much higher."]}, "run_times": ["a search for a fragment's poses with the learned potential PET-MAD (98 atoms): 726 s on 16 vCPUs (AMD EPYC).", "a search for a step's saddles with the learned potential PET-MAD (102 atoms): 3,078 s on 16 vCPUs (AMD EPYC).", "rev-vdW-DF2 search for a saddle and its ends in our DFT code, with the learned potential PET-MAD choosing the steps (102 atoms): 969 s on 16 vCPUs (AMD EPYC).", "rev-vdW-DF2 relaxation of a slab in our DFT code (84 atoms): 24 s on 16 vCPUs (AMD EPYC).", "rev-vdW-DF2 single point on a slab in our DFT code, with a search for lower electronic states, 3 runs (84 to 102 atoms): 22 to 513 s each on 16 vCPUs (AMD EPYC).", "r²SCAN+rVV10 single point on a slab in our DFT code, with a search for lower electronic states, 2 runs (84 to 102 atoms): 122 to 168 s each on 16 vCPUs (AMD EPYC).", "optB88-vdW single point on a slab in our DFT code, with a search for lower electronic states, 2 runs (84 to 102 atoms): 37 to 59 s each on 16 vCPUs (AMD EPYC).", "RPBE single point on a slab in our DFT code, with a search for lower electronic states, 2 runs (84 to 102 atoms): 27 to 59 s each on 16 vCPUs (AMD EPYC).", "searches for saddles and their ends with a learned potential, and not DFT (102 atoms): 38 s on one shared H100.", "rev-vdW-DF2 force constants of an adsorbate by finite differences in our DFT code, 3 runs (102 atoms): 580 to 1,518 s each on 16 vCPUs (AMD EPYC, Intel Xeon)."]}